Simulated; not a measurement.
{"formula": "K2RaBr6", "space_group": "P-1", "property": "relaxed structure and formation energy", "method": {"name": "r²SCAN+rVV10", "program": "dft", "known_error": "On compounds with a large volume per atom in our tests, it missed measured formation enthalpies by 0.06 eV per atom and volumes by 1.7% on average."}, "notes": ["A learned potential took the relaxation's first steps, and DFT finished it. No distortion of lower symmetry was looked for, except any that an order of spins or orbitals brings, so the crystal may be unstable against one.", "The values with spin–orbit coupling rest on a further run, with no atom moved. All the others leave it out.", "The hull is built from a list of measured and predicted phases of these elements, in the same method. Most of those were relaxed by a learned potential and then loosely by DFT, which in a few left the potential's cell as it was.", "A label such as Br1 counts that element's sites, in the structure's order.", "The formation energy is relative to bcc K, bcc Ra and solid Br₂.", "Our list of phases has no other structure of this formula, so none was compared.", "Nearly all the compounds of Ra from which the hull is built are copies of like elements' compounds, so a missing competing phase is likelier than usual.", "Radium has no stable isotope, so this crystal is radioactive.", "The gap of a halide in r²SCAN+rVV10 is typically 25 to 35% too narrow, by our tests."], "values": {"formation_energy_eV_per_atom": -1.69, "energy_above_hull_meV_per_atom": 48, "cohesive_energy_eV_per_atom": 3.07, "band_gap_eV": 2.33, "gap_is_direct": false, "least_direct_gap_eV": 2.41, "density_g_per_cm3": 4.18, "volume_Å3_per_atom": 34.61, "magnetic_order": "none", "formation_energy_with_spin_orbit_eV_per_atom": -1.687, "band_gap_with_spin_orbit_eV": 2.28, "least_direct_gap_with_spin_orbit_eV": 2.36, "dimensions_of_bonding": 3, "is_polar": false, "nearest_neighbours_Å": {"Br–Br": 2.46, "K–Br": 3.21, "Ra–Br": 3.27}, "neighbours": {"K": "9 Br at 3.21 to 3.82 Å", "Ra": "8 Br (6 at 3.27 to 3.39 and 2 at 3.96 Å) [distorted RaBr₈ hexagonal bipyramid]", "Br1": "1 Br at 2.94 Å, 3 K (1 at 3.21, 1 at 3.33 and 1 at 3.35 Å) and 1 Ra at 3.27 Å", "Br2": "2 Br at 2.46 and 2.94 Å (180° apart), 3 K (1 at 3.49, 1 at 3.64 and 1 at 3.82 Å) and 1 Ra at 3.96 Å", "Br3": "2 Ra at 3.29 and 3.39 Å and 3 K (1 at 3.35, 1 at 3.45 and 1 at 3.47 Å)"}, "lowest_mixture_of_other_formulas": [{"formula": "KBr3", "space_group": "Pnma", "share_of_atoms": 0.444, "formation_energy_eV_per_atom": -1.036, "structure_is_by_analogy": true}, {"formula": "RaBr2", "space_group": "Pnma", "share_of_atoms": 0.333, "formation_energy_eV_per_atom": -2.511, "structure_is_by_analogy": true}, {"formula": "KBr", "space_group": "Fm-3m", "share_of_atoms": 0.222, "formation_energy_eV_per_atom": -1.979, "structure_is_from": "the Materials Project"}], "energy_above_that_mixture_meV_per_atom": 48}, "structure": {"cell": {"a": 4.745, "b": 8.093, "c": 8.912, "alpha": 69.95, "beta": 82.84, "gamma": 75.86}, "sites": [["K", "2i", 0.2306, 0.6101, 0.7108], ["Ra", "1a", 0, 0, 0], ["Br", "2i", 0.1642, 0.66, 0.3269], ["Br", "2i", 0.304, 0.1009, 0.5504], ["Br", "2i", 0.358, 0.2631, 0.0716]], "relaxed_in": "r²SCAN+rVV10", "before_relaxation": {"source": "a guess, made by putting other elements into another crystal's structure, with its cell estimated from like compounds, by learned potentials and a fit to DFT's volumes", "space_group": "P-1", "cell": {"a": 4.785, "b": 8.129, "c": 9.292, "alpha": 68.95, "beta": 83.94, "gamma": 74.75}, "sites": [["K", "2i", 0.2247, 0.6184, 0.7023], ["Ra", "1a", 0, 0, 0], ["Br", "2i", 0.1653, 0.6559, 0.3229], ["Br", "2i", 0.3089, 0.1011, 0.5499], ["Br", "2i", 0.3487, 0.2612, 0.0722]]}}, "notes_on_the_results": {"notes": ["Through its 8 Br, Ra shares edges with 2 Ra. That count leaves out K.", "The relaxed crystal is itself among the listed phases, one built by analogy with a form of K₂BaBr₆.", "No moments survive from a start with parallel spins.", "The band gap is indirect, from the zone-boundary point k = (0.5, 0, 0) to the zone-boundary point k = (0, 0.5, 0). The least direct gap lies at a point near k = (0, 0.4, 0.25). Here k is in the reciprocal axes of the conventional cell."]}, "run_times": {"relaxation_and_ground_state": ["The learned potential PET-MAD, first guess at the structure, which DFT may not use (9 atoms): 13 s on 4 vCPUs (AMD EPYC).", "r²SCAN+rVV10 single point, 2 runs (9 atoms): 12 s (140 k-points) and 30 s (36 k-points, spin-polarised) on 16 vCPUs.", "r²SCAN+rVV10 single point (9 atoms, 24 k-points): 28 s on 4 vCPUs (Intel Xeon).", "r²SCAN+rVV10 relaxation (9 atoms, 36 k-points, 13 steps): 1.7 min on 16 vCPUs (Intel Xeon).", "r²SCAN+rVV10 single point with band energies, 2 runs (9 atoms, 36 k-points): 16 s (bands at 137 k-points) and 19 s (bands at 46 k-points) on 16 vCPUs (Intel Xeon).", "r²SCAN+rVV10+SOC single point with band energies (9 atoms, 24 k-points, bands at 14 k-points): 37 s on 16 vCPUs (Intel Xeon).", "Together these used 60 vCPU-minutes."]}}